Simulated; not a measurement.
{"series": "Loss of NCMe from MH3(NCMe) as a neutral molecule, in the gas", "what_changes": "the central atom, M", "about": "These values are gathered from the members' own records, and the series may have further members that aren't given here. A pair of members is compared in the methods that have both. The methods disagree on it if two put it in opposite orders, each by more than any stated margin, and it's otherwise too close to tell if one is within that margin. Signs are counted likewise. A percentage is null where the mean size is within the margin. Agreement between methods doesn't show that they're right.", "quantities": [{"quantity": "the reaction's enthalpy at 298 K, in kJ/mol", "methods_and_checks": ["Single points, in Gaussian bases, on PBE0-D3(BJ) structures, with shared vibrational and spin–orbit terms. CCSD(T) is in a triple-zeta basis, with MP2's correction to quadruple zeta. A member may never have been made. The check that follows covers only the members that are marked as within it. On 25 measured binding enthalpies of neutral ligands (mostly CO on transition metals, and amines and ethers on group 13), ωB97M-V is off by a mean of 13 kJ/mol (12%), and misses the marks that were set beforehand."], "members": [{"member": "BH3(NCMe)", "note": "It's within the check. ", "ωB97M-V": 83.8, "PBE0-D3(BJ)": 108.4, "r²SCAN-D4": 108.4, "ωB97M(2)": 82.5, "CCSD(T)": 76.9}, {"member": "AlH3(NCMe)", "note": "It's within the check. ", "ωB97M-V": 84.1, "PBE0-D3(BJ)": 91.2, "r²SCAN-D4": 95.6, "ωB97M(2)": 83.7, "CCSD(T)": 83.9}, {"member": "GaH3(NCMe)", "note": "It's within the check. ", "ωB97M-V": 53.8, "PBE0-D3(BJ)": 58.3, "r²SCAN-D4": 63.2, "ωB97M(2)": 57.3, "CCSD(T)": 56.9}, {"member": "InH3(NCMe)", "note": "It's within the check. ", "ωB97M-V": 50.3, "PBE0-D3(BJ)": 50.4, "r²SCAN-D4": 54.4, "ωB97M(2)": 52.8, "CCSD(T)": 50.8}], "agreement": {"margin": 4.0, "all methods": {"on_each_member's_sign": {"agree": 4, "disagree": 0}, "on_each_pair's_order": {"agree": 4, "disagree": 1, "too_close_to_tell": 1}}, "PBE0-D3(BJ) against ωB97M-V": {"on_each_member's_sign": {"agree": 4, "disagree": 0}, "on_each_pair's_order": {"agree": 4, "disagree": 0, "too_close_to_tell": 2}, "mean_difference": 9.08, "mean_absolute_difference_as_percent_of_the_mean_size": 13.3, "mean_absolute_difference_in_changes_between_members_as_percent_of_their_mean_size": 57.9}, "r²SCAN-D4 against ωB97M-V": {"on_each_member's_sign": {"agree": 4, "disagree": 0}, "on_each_pair's_order": {"agree": 4, "disagree": 0, "too_close_to_tell": 2}, "mean_difference": 12.4, "mean_absolute_difference_as_percent_of_the_mean_size": 18.2, "mean_absolute_difference_in_changes_between_members_as_percent_of_their_mean_size": 48.4}, "ωB97M(2) against ωB97M-V": {"on_each_member's_sign": {"agree": 4, "disagree": 0}, "on_each_pair's_order": {"agree": 4, "disagree": 0, "too_close_to_tell": 2}, "mean_difference": 1.08, "mean_absolute_difference_as_percent_of_the_mean_size": 2.8, "mean_absolute_difference_in_changes_between_members_as_percent_of_their_mean_size": 13.2}, "CCSD(T) against ωB97M-V": {"on_each_member's_sign": {"agree": 4, "disagree": 0}, "on_each_pair's_order": {"agree": 4, "disagree": 0, "too_close_to_tell": 2}, "mean_difference": -0.875, "mean_absolute_difference_as_percent_of_the_mean_size": 3.9, "mean_absolute_difference_in_changes_between_members_as_percent_of_their_mean_size": 23.4}}}, {"quantity": "the length of the bond that breaks, in Å", "methods_and_checks": ["Relaxed in PBE0-D3(BJ), in the DFT code. On 33 measured gas-phase bond lengths, PBE0-D3(BJ) is off by a mean of 0.009 Å (0.5%), and passes the marks that were set beforehand."], "members": [{"member": "BH3(NCMe)", "PBE0-D3(BJ)": 1.535}, {"member": "AlH3(NCMe)", "PBE0-D3(BJ)": 2.025}, {"member": "GaH3(NCMe)", "PBE0-D3(BJ)": 2.145}, {"member": "InH3(NCMe)", "PBE0-D3(BJ)": 2.409}]}]}